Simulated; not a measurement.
{"formula": "BaMnCuAs2", "space_group": "I-4m2", "property": "relaxed structure and formation energy", "method": {"name": "r²SCAN", "program": "dft", "known_error": "On magnetic metals in our tests, it missed measured formation enthalpies by 0.08 eV per atom and volumes by 2% on average. Its competing phases and elements may have used any of our builds. Put on one zero, their energies agreed within 0.13 meV per atom in nine of ten, but about one magnetic run in fifty ended in another state."}, "notes": ["A learned potential took the relaxation's first steps, and DFT finished it. No distortion of lower symmetry was looked for, except any that an order of spins or orbitals brings, so the crystal may be unstable against one.", "The hull is built from a list of measured and predicted phases of these elements, in the same method. Most of those were relaxed by a learned potential and then loosely by DFT, which in a few left the potential's cell as it was.", "In our tests the cohesive energies of 22 transition metals missed by 0.4 eV per atom on average, and a compound carries its elements' errors in proportion.", "The states at the Fermi level are averaged over about 0.1 eV.", "Our list of phases has no other structure of this formula, so none was compared.", "r²SCAN can give a metal moments that are too large, or that the real one lacks, and can choose the wrong order."], "structure": {"cell": {"a": 4.141, "c": 12.908}, "sites": [["Ba", "2a", 0, 0, 0], ["Mn", "2c", 0, 0.5, 0.25], ["Cu", "2d", 0, 0.5, 0.75], ["As", "4e", 0, 0, 0.3575]], "relaxed_in": "r²SCAN", "before_relaxation": {"source": "a calculated one from the Alexandria database", "space_group": "I-4m2", "cell": {"a": 4.174, "c": 12.729}, "sites": [["Ba", "2a", 0, 0, 0], ["Mn", "2c", 0, 0.5, 0.25], ["Cu", "2d", 0, 0.5, 0.75], ["As", "4e", 0, 0, 0.3578]]}}, "values": {"formation_energy_eV_per_atom": -0.803, "energy_above_hull_meV_per_atom": 4, "cohesive_energy_eV_per_atom": 3.78, "band_gap_eV": 0.0, "states_at_fermi_level_per_eV_per_atom": 0.25, "unenhanced_sommerfeld_coefficient_mJ_per_K2_per_mol_of_atoms": 0.6, "density_g_per_cm3": 6.09, "volume_Å3_per_atom": 22.13, "magnetic_order": "ferromagnetic", "kind_of_order_is_decided_in_this_method": true, "net_moment_μB_per_formula_unit": 4.0, "dimensions_of_bonding": 3, "is_polar": false, "nearest_neighbours_Å": {"Cu–As": 2.49, "Mn–As": 2.49, "Ba–As": 3.46}, "neighbours": {"Ba": "8 As at 3.46 Å [BaAs₈ cube]", "Mn": "4 As at 2.49 Å and 4 Cu at 2.93 Å [MnAs₄ tetrahedron]", "Cu": "4 As at 2.49 Å and 4 Mn at 2.93 Å [CuAs₄ tetrahedron]", "As": "2 Mn at 2.49 Å, 2 Cu at 2.49 Å and 4 Ba at 3.46 Å"}, "shortest_distances_of_other_pairs_Å": {"Ba–Mn": 3.83, "Ba–Cu": 3.83}, "lowest_mixture_of_other_formulas": [{"formula": "BaMn2As2", "space_group": "I4/mmm", "share_of_atoms": 0.5, "formation_energy_eV_per_atom": -0.992, "structure_is_from": "the Materials Project"}, {"formula": "Ba2Cu3As4", "space_group": "Ibam", "share_of_atoms": 0.45, "formation_energy_eV_per_atom": -0.692, "structure_is_by_analogy": true}, {"formula": "Cu", "share_of_atoms": 0.05}], "energy_above_that_mixture_meV_per_atom": 4}, "notes_on_the_results": {"notes": ["Through its 8 As, Ba shares faces with 4 Ba, edges with 4 Ba, 4 Mn and 4 Cu, and corners with 8 Mn and 8 Cu. Through its 4 As, Mn shares edges with 4 Ba and 4 Cu, and corners with 8 Ba and 4 Mn (Mn–As–Mn 112°). Through its 4 As, Cu shares edges with 4 Ba and 4 Mn, and corners with 8 Ba and 4 Cu (Cu–As–Cu 112°).", "The formation energy is relative to bcc Ba, antiferromagnetic δ-Mn (lower in r²SCAN than its usual form), fcc Cu and black As (not its usual form).", "The relaxed crystal is itself among the listed phases, one from Alexandria."]}, "run_times": {"relaxation_and_ground_state": ["The learned potential PET-OMat, first guess at the structure, which DFT may not use (5 atoms): 7 s on 4 vCPUs (Intel Xeon).", "r²SCAN single point, 7 runs (spin-polarised): from 11 s (5 atoms, 100 k-points) to 36 s (10 atoms, 200 k-points, light settings) on 4 vCPUs (AMD EPYC), summing to 2.4 min.", "r²SCAN single point, 4 runs (spin-polarised): from 14 s (10 atoms, 392 k-points) to 43 s (20 atoms, 196 k-points) on 16 vCPUs (AMD EPYC), summing to 97 s.", "r²SCAN relaxation, 2 runs (spin-polarised): 13 s (5 atoms, 400 k-points, 5 steps) and 73 s (20 atoms, 196 k-points, 4 steps) on 16 vCPUs (AMD EPYC).", "r²SCAN single point with band energies (5 atoms, 800 k-points, bands at 184 k-points, spin-polarised): 24 s on 16 vCPUs (AMD EPYC).", "r²SCAN single point with band energies (5 atoms, 800 k-points, bands at 14 k-points, spin-polarised): 29 s on 4 vCPUs (AMD EPYC).", "Together these used 67 vCPU-minutes."]}}